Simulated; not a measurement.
{"defect": "a vacancy of N", "passivant": "Cl", "place": "0.2 Å into the Si from interface 1, Si(001) under Si₂N₂O", "stack": "Si₂N₂O on Si(001)", "series": ["the passivants of one N vacancy (at N134, a vacancy of N) in a stack of Si₂N₂O on Si(001), by the passivant"], "model": "The clean cell has 244 atoms and is 11.5 × 11.5 Å in the plane. It repeats 18 Å of Si and 10 Å of amorphous Si₂N₂O, with no vacuum. In the plane the Si has r²SCAN's lattice constant (a = 5.444 Å). The film is one small, fully bonded network of about 2.9 g/cm³, which stands in for the glass. The channel's atoms with one, two and three bonds to O or N number 2, 6 and 1 at interface 1, and 2, 6 and 1 at interface 2. The cell is one of 48 networks that were annealed by switching bonds under a model of springs, with eight H atoms on chosen sorts of site. The learned potential PET-MAD relaxed the lowest, and r²SCAN chose among eight for a low energy, a clean gap, a small field in the channel and a usual density. The first choice broke bonds as it aged, and this is a later one. The cell was aged until 47 anneals and pushes with PET-MAD proposed nothing that r²SCAN put 0.01 eV lower. r²SCAN then relaxed its atoms and its period. A real interface has many local structures, and this is only one.", "method": "Plane-wave PAW DFT in our DFT code, with waves that fade out about a cutoff of 510 eV and end at 561, the one k-point (¼, ¼, ¼) and 0.01 eV of Gaussian smearing. The meta-GGA r²SCAN and the screened hybrid HSE06 each relaxed all the atoms, at a fixed lattice. The learned potential PET-MAD, which knows no charge, relaxed 72 starts of the bare defect and 52 with the passivant, and proposed their forms. Rough neutral single points, and then the relaxed states' orbitals, suggested which charges could be stable with the Fermi level between about -1.5 and 2.7 eV on HSE06's scale below. No charge past ±4 was tried, nor past ±2 in a cell that differs from the clean one only by an O atom or an added H. r²SCAN relaxed the likeliest forms, and any that were built by rule, with the charge +3, +1, 0 or −1 when bare and +2, +1 or 0 with the passivant. In each charge that the bare defect or the passivated one held, it also relaxed any new form among the lowest two that another learned potential found from those forms and 32 or more distortions. For the bare and the passivated defect that search had two rounds, whose starts and forms are counted together, repeats included. The second had more and other distortions, and handed up to twice as many forms to r²SCAN. HSE06 relaxed the lowest of them, and further starts. Each charge's lowest state was then solved again with a free spin and a search for lower electronic states. A charge counts only if it stays at the defect, and its periodic images are removed by this study's own solution of Komsa and Pasquarello's model for layered dielectrics. The single points are only of the charges that HSE06 holds. So small a cell can't show a shallow level. A layer's band edges are calculated apart, in the same functional on a k-mesh, and lined up by the potential at its inner atoms. They are the bulk material's, and lack a thin layer's confinement, though a monolayer's are those of the lone sheet. A crystal's have r²SCAN's shift from spin–orbit coupling, which nothing else has, and a glass's lie in the tails of its bands. No energy has vibrations or temperature.", "known_errors": "Against 10 measured activation energies of H₂'s reaction with dangling bonds and of the H's loss, with zero-point terms, HSE06 was 0.35 eV off on average (16% of their size). That missed our marks, but beat predicting no change between like cases. The others' mean misses were: HISS 0.36 eV (17%), r²SCAN 0.39 eV (18%). At the Si and Ge of a channel, its barriers counted from H₂ in the gas were on average 0.33 eV too low (21%), and its energies to free an H atom 0.48 eV too high (18%). Some of the measured barriers count from H₂ dissolved in the oxide, which could move that first error by 0.1 eV (6%) either way. Those are all in Si, SiGe, SiC or SiO₂, and no other material's, passivant's or step's energy was checked. r²SCAN's anharmonic X–H stretches were on average 2.6% from 12 measured ones, some of them on free surfaces. That failed our check, as it did no better between like cases than predicting no change. Against 10 measured levels of dangling bonds at Si and SiC under SiO₂, HSE06 was 0.58 eV off on average (28% of the gap). That failed our check, as it did no better between like cases than predicting no change. On Si its +1/0 levels were on average 0.31 eV too low (28%), and its 0/−1 levels 0.13 eV too high (12%). On SiC those of a C adatom over a second-layer C, which may not be the measured centre, were 2.01 eV too high (62%). Against 46 measured levels of main-group defects in bulk crystals, placed in the middle of such stacks' channels, HSE06 gave a value for 43, and was 0.13 eV off on average (7% of the gap). That missed our marks, but beat predicting no change between like cases. Against 24 measured levels of transition metals placed likewise, HSE06 was 0.18 eV off on average (13% of the gap). That passed our check. Against 9 measured levels in insulators, which are less surely assigned, HSE06 gave a value for 7, and was 0.54 eV off on average (8% of the insulator's calculated gap), mostly too low. That missed our marks, but beat predicting no change between like cases. Against 36 measured valence offsets at insulators, HSE06 was 0.73 eV off on average (36% of their size), mostly too low. That missed our marks, but beat predicting no change between like cases. HSE06's isotropic hyperfine couplings were a median of 22% from 9 measured ones. That missed our marks, but beat predicting no change between like cases. A 4×4 k-mesh moved r²SCAN's formation energies of seven defects by up to 0.03 eV (about 1%) in a stack on Si that is 12 Å wide, and a Si vacancy's by 0.18 eV (about 5%) in one of 11 Å. The search for forms had one round unless the method says two, and it can miss a lower one, above all in a glass. After one round, a harder search put some charge over 0.1 eV lower in r²SCAN in 18 of 70 random defects, by 0.55 eV on average (19% of those formation energies) and up to 1.3. After two, a third round did so in 8 of 50 others, by 0.47 eV on average (23% of those formation energies) and up to 1.0. A state with fewer than two unpaired electrons had our DFT code's light search for lower electronic states, and its standard one lowered none of 180 such states. In 139 defects, VASP's r²SCAN levels on the same structures differed by 0.02 eV on average (0.8% of the first layer's HSE06 gap). In 73 cases drawn at random, a wider search from another seed found a passivated form over 0.1 eV lower in r²SCAN for 21, by up to 3.44 eV (74% of its binding energy). In 69 cases, VASP's r²SCAN binding energy on the same structures differed by 0.03 eV on average (0.5%).", "notes": ["Bare: In HSE06's charge +1 a neighbouring O has moved into the vacant site and left its own, which makes another defect. So a level between such a charge and another joins two different defects.", "With the passivant: In charge +1 the atoms ended in different forms in HSE06 and r²SCAN, so part of their difference is one of structure."], "conventions": "Edges, levels and orbitals count from each functional's own valence edge of Si, where that layer comes nearest to the bare defect. A built-in field makes that edge vary with depth, which moves any energy that changes the charge. A binding energy is what it takes to remove the passivant, and a reaction energy is negative where passivation gives energy off. An energy at an edge or at mid-gap has the Fermi level there in Si, and each defect in its lowest held charge. Atoms keep their numbers in the clean stack, added ones follow those, and z runs across the layers. Each near atom is at its periodic image nearest the defect, so a bond may cross the cell's edge. An IAO charge is an atom's charge in our DFT code's intrinsic atomic orbitals.", "band_edges_eV": {"HSE06": {"Si": {"valence": 0.0, "conduction": 1.13}, "amorphous Si₂N₂O": {"valence": -1.5, "conduction": 3.51}}, "HISS": {"Si": {"valence": 0.0, "conduction": 1.41}, "amorphous Si₂N₂O": {"valence": -1.8, "conduction": 4.08}}, "TASK": {"Si": {"valence": 0.0, "conduction": 1.0}, "amorphous Si₂N₂O": {"valence": -1.39, "conduction": 3.9}}, "r²SCAN": {"Si": {"valence": 0.0, "conduction": 0.76}, "amorphous Si₂N₂O": {"valence": -1.14, "conduction": 2.93}}, "G₀W₀ from HSE06, in the bulk crystal, on HSE06's scale, with no like correction to the defect's levels": {"known_error": "G₀W₀'s edges aren't shown to be better than the hybrids'. It has no vertex terms or vibrations, its gap of Si is 1.41 eV, or 26% over the 1.12 measured at room temperature, and a start from r²SCAN made seven crystals' gaps 6 to 15% narrower.", "Si": {"valence": -0.55, "conduction": 0.86}}}, "binding_energy_eV": {"against a free Cl atom": {"with both in charge +1": {"HSE06": 1.98, "HISS": 2.07, "r²SCAN": 2.12}, "with both in charge 0": {"HSE06": 1.93, "HISS": 1.89, "r²SCAN": 2.0}, "at the valence edge": {"HSE06": 2.24, "HISS": 2.5, "r²SCAN": 2.12}, "at mid-gap": {"HSE06": 1.98, "HISS": 2.07, "r²SCAN": 2.09}, "at the conduction edge": {"HSE06": 1.56, "HISS": 1.56, "r²SCAN": 1.77}}}, "reaction_energy_at_mid-gap_eV": {"exchanging atoms with Cl₂ molecules": {"HSE06": -0.67, "HISS": -0.87, "r²SCAN": -0.79}, "from HCl, giving off 1/2 H₂": {"HSE06": 0.31, "HISS": 0.15, "r²SCAN": 0.18}}, "effect on the gap of Si": {"bare, it has a deep level in the gap; with the passivant, it has a deep level in the gap": ["HSE06", "HISS", "TASK", "r²SCAN"]}, "lowest_held_charges_as_the_Fermi_level_rises_through_that_gap": {"bare": {"HSE06": ["+1", "0", "−1"], "HISS": ["+1", "0", "−1"], "TASK": ["+1", "0", "−1"], "r²SCAN": ["+1", "0", "−1"]}, "passivated": {"HSE06": ["+2", "+1", "0"], "HISS": ["+2", "+1", "0"], "TASK": ["+2", "+1", "0"], "r²SCAN": ["+1", "0"]}}, "charge_transition_levels_eV": {"bare": {"+1/0": {"HSE06": 0.65, "HISS": 0.81, "TASK": 0.36, "r²SCAN": 0.34}, "0/−1": {"HSE06": 0.76, "HISS": 1.08, "TASK": 0.51, "r²SCAN": 0.53}}, "passivated": {"+2/+1": {"HSE06": 0.26, "HISS": 0.43, "TASK": 0.03, "r²SCAN": 0.0}, "+1/0": {"HSE06": 0.71, "HISS": 1.0, "TASK": 0.45, "r²SCAN": 0.47}}}, "agreement_of_the_functionals": {"spread_of_the_binding_energy_at_mid-gap": "0.11 eV, or 6% of HSE06's binding energy", "all_give_the_reaction_with_the_elements_one_sign": true}, "bare_at_mid-gap_in_HSE06": [{"charge": "+1", "net_spin_moment_mu_B": 0, "atoms": [{"atom": "Si215", "bonds_angstrom": {"N141": 1.727, "N158": 1.741, "O235": 1.756, "Si180": 2.355}, "bond_angles_degrees": [84.7, 104.5, 105.2, 110.8, 119.8, 124.0], "iao_charge": 1.13, "iao_charge_in_the_clean_stack": 1.55}, {"atom": "Si112", "bonds_angstrom": {"N128": 1.709, "O235": 1.918, "Si103": 2.367, "Si104": 2.42}, "bond_angles_degrees": [101.4, 108.9, 109.6, 110.0, 111.1, 115.4], "iao_charge": 0.82, "iao_charge_in_the_clean_stack": 0.84}, {"atom": "Si110", "bonds_angstrom": {"N157": 1.789, "O235": 1.968, "Si101": 2.343, "Si102": 2.362}, "bond_angles_degrees": [100.9, 106.8, 109.5, 111.0, 111.8, 116.2], "iao_charge": 0.83, "iao_charge_in_the_clean_stack": 0.83}, {"atom": "Si180", "bonds_angstrom": {"O223": 1.637, "N131": 1.692, "N138": 1.754, "Si215": 2.355}, "bond_angles_degrees": [92.9, 95.8, 104.8, 109.6, 115.1, 138.4], "iao_charge": 1.26, "iao_charge_in_the_clean_stack": 1.65}, {"atom": "O235", "bonds_angstrom": {"Si215": 1.756, "Si112": 1.918, "Si110": 1.968}, "bond_angles_degrees": [116.7, 119.2, 123.8], "iao_charge": -0.8, "iao_charge_in_the_clean_stack": -0.92}], "distances_across_the_defect_angstrom": {"Si215–Si112": 3.13, "Si215–Si110": 3.21, "Si112–Si110": 3.43}, "new_bonds_angstrom": {"Si110–O235": 1.97, "Si112–O235": 1.92, "Si180–Si215": 2.36}, "broken_bonds_angstrom": {"Si180–O235": 3.57}, "largest_move_of_a_host_atom_angstrom": {"within 5 Å": 2.57, "beyond": 0.27}, "included_correction_for_periodic_images_eV": 0.09}], "passivated_in_HSE06": [{"charge": "+2", "net_spin_moment_mu_B": 0, "atoms": [{"atom": "Cl245", "bonds_angstrom": {"Si215": 2.154, "Si110": 2.398, "Si112": 2.497}, "bond_angles_degrees": [105.6, 112.8, 127.9], "iao_charge": -0.07}], "new_bonds_angstrom": {"Si110–Cl245": 2.4, "Si112–Cl245": 2.5, "Si215–Cl245": 2.15}, "largest_move_of_a_host_atom_angstrom": {"within 5 Å": 0.69, "beyond": 0.17}, "localised_orbitals": [{"eV": 0.59, "spin": "both", "filling": 0.0, "share_on_the_near_atoms": 0.48, "largest_shares": {"Si110": 0.14, "Si112": 0.14, "Cl245": 0.04, "Si109": 0.04}}], "included_correction_for_periodic_images_eV": 0.32}, {"charge": "+1", "net_spin_moment_mu_B": 1, "atoms": [{"atom": "Cl245", "bonds_angstrom": {"Si215": 2.119, "Si112": 2.33}, "bond_angles_degrees": [107.4], "iao_charge": -0.11}, {"atom": "Si110", "bonds_angstrom": {"N157": 1.755, "Si101": 2.318, "Si102": 2.342}, "bond_angles_degrees": [115.1, 120.1, 124.2], "iao_charge": 0.42, "iao_charge_in_the_clean_stack": 0.83}], "new_bonds_angstrom": {"Si112–Cl245": 2.33, "Si215–Cl245": 2.12}, "largest_move_of_a_host_atom_angstrom": {"within 5 Å": 0.98, "beyond": 0.18}, "hirshfeld_spins": {"Si110": 0.35, "Si109": 0.08}, "hyperfine_couplings_MHz": [{"atom": "Si110", "isotope": "Si-29", "isotropic": -182.8, "principal_values": [-291.0, -130.0, -127.4]}, {"atom": "Cl245", "isotope": "Cl-35", "isotropic": 60.4, "principal_values": [58.3, 58.6, 64.5]}, {"atom": "Si102", "isotope": "Si-29", "isotropic": -48.6, "principal_values": [-53.5, -46.7, -45.7]}, {"atom": "Si92", "isotope": "Si-29", "isotropic": -42.9, "principal_values": [-44.0, -43.7, -41.1]}], "localised_orbitals": [{"eV": -0.17, "spin": "up", "filling": 1.0, "share_on_the_near_atoms": 0.53, "largest_shares": {"Si110": 0.32, "Si109": 0.06, "Si102": 0.05}}], "included_correction_for_periodic_images_eV": 0.09, "near_atoms_angstrom": {"Cl245": [0.04, 0.01, 0.01], "Si215": [-0.54, -0.03, 2.05], "Si112": [-0.32, 2.17, -0.78], "Si110": [-0.4, -2.47, -1.27], "N128": [-0.26, 2.78, 0.8], "N158": [-0.07, -1.59, 2.5], "O235": [-2.12, 0.12, 2.12], "N141": [0.32, 1.2, 2.82], "Si102": [1.63, -1.77, -2.2], "Si199": [1.14, 2.43, 1.89], "Si104": [1.7, 2.04, -2.04], "N157": [-0.54, -3.42, 0.2], "Si101": [-2.29, -1.56, -2.25], "N159": [2.66, 1.72, 1.77], "Si216": [-1.07, -2.99, 1.81], "Si103": [-2.35, 2.06, -1.97], "Si111": [3.45, -1.34, -0.8]}}, {"charge": "0", "net_spin_moment_mu_B": 0, "atoms": [{"atom": "Cl245", "bonds_angstrom": {"Si215": 2.107, "Si112": 2.324}, "bond_angles_degrees": [107.4], "iao_charge": -0.11}], "new_bonds_angstrom": {"Si112–Cl245": 2.32, "Si215–Cl245": 2.11}, "largest_move_of_a_host_atom_angstrom": {"within 5 Å": 1.18, "beyond": 0.16}, "localised_orbitals": [{"eV": 0.41, "spin": "both", "filling": 1.0, "share_on_the_near_atoms": 0.47, "largest_shares": {"Si110": 0.27, "Si109": 0.09, "Si102": 0.05, "Si100": 0.04}}], "included_correction_for_periodic_images_eV": -0.01}], "higher_forms_with_the_passivant": {"charge +2": {"r²SCAN": [{"eV_higher": 0.55, "net_spin_moment_mu_B": 0, "new_bonds_angstrom": {"Si110–Cl245": 2.38, "Si199–O228": 1.85, "Si215–Cl245": 2.1}, "broken_bonds_angstrom": {"N128–Si199": 3.12}}, {"eV_higher": 0.66, "net_spin_moment_mu_B": 0, "new_bonds_angstrom": {"Si112–Cl245": 2.45, "N128–Si215": 1.71, "N158–Si191": 2.04, "Si199–O228": 1.8, "Si215–Cl245": 2.18}, "broken_bonds_angstrom": {"N128–Si199": 3.12, "N158–Si215": 3.57}}]}, "charge +1": {"r²SCAN": [{"eV_higher": 0.29, "net_spin_moment_mu_B": 1, "new_bonds_angstrom": {"Si104–N128": 1.79, "Si110–Cl245": 2.23, "Si112–Si189": 2.41, "Si215–Cl245": 2.11}, "broken_bonds_angstrom": {"Si104–Si112": 3.03, "N128–Si189": 3.12}}, {"eV_higher": 0.37, "net_spin_moment_mu_B": 1, "new_bonds_angstrom": {"Si110–Cl245": 2.38, "N128–Si215": 1.7, "N158–Si191": 1.99, "Si199–O228": 1.81, "Si215–Cl245": 2.17}, "broken_bonds_angstrom": {"N128–Si199": 3.1, "N158–Si215": 3.6}}]}, "charge 0": {"HSE06": [{"eV_higher": 0.07, "net_spin_moment_mu_B": 0, "new_bonds_angstrom": {"Si104–N128": 1.77, "Si110–Cl245": 2.12, "Si112–Si189": 2.55, "Si112–Si215": 2.47, "Si215–Cl245": 2.42}, "broken_bonds_angstrom": {"Si104–Si112": 3.21, "N128–Si189": 3.01}}], "r²SCAN": [{"eV_higher": 0.05, "net_spin_moment_mu_B": 0, "new_bonds_angstrom": {"Si110–Cl245": 2.33, "Si215–Cl245": 2.1}}, {"eV_higher": 0.9, "net_spin_moment_mu_B": 0, "new_bonds_angstrom": {"Si110–Cl245": 2.37, "N128–Si215": 1.75, "N158–Si191": 1.98, "Si215–Cl245": 2.14}, "broken_bonds_angstrom": {"N158–Si215": 3.44}}]}}, "run_times": ["r²SCAN relaxation in our DFT code, 27 runs (243 to 244 atoms): 43 to 537 s each on 16 vCPUs (AMD EPYC, Intel Xeon).", "search of the defect's forms with the learned potential PET-MAD, 4 runs (243 to 244 atoms): 257 to 470 s each on 16 vCPUs (AMD EPYC, Intel Xeon).", "r²SCAN single point with a search for lower states in our DFT code, 4 runs (243 to 244 atoms): 87 to 156 s each on 16 vCPUs (AMD EPYC).", "r²SCAN rough single points on the proposed forms in our DFT code, 12 runs (243 to 244 atoms): 29 to 160 s each on 16 vCPUs (AMD EPYC, AMD EPYC 9755, Intel Xeon, Intel Xeon 6975P-C).", "relaxations with a learned potential, and not DFT, 12 runs (243 to 244 atoms): 7 to 17 s each on one shared H100.", "HSE06 relaxation in our DFT code, 6 runs (243 to 244 atoms): 220 to 1,305 s each on 16 vCPUs (AMD EPYC, AMD EPYC 9755, Intel Xeon).", "HSE06 single point with a search for lower states in our DFT code, 4 runs (243 to 244 atoms): 364 to 881 s each on 32 vCPUs (AMD EPYC, Intel Xeon).", "HISS single point with a search for lower states in our DFT code, 4 runs (243 to 244 atoms): 365 to 1,758 s each on 32 vCPUs (AMD EPYC, Intel Xeon).", "TASK single point with a search for lower states in our DFT code, 4 runs (243 to 244 atoms): 93 to 460 s each on 16 vCPUs (AMD EPYC, Intel Xeon).", "r²SCAN relaxation in our DFT code, 21 runs (244 atoms): 11 to 18 s each on one H100.", "r²SCAN single point with a search for lower states in our DFT code, 3 runs (244 atoms): 12 to 21 s each on one H100.", "HSE06 relaxation in our DFT code, 6 runs (244 atoms): 16 to 27 s each on one H100.", "HSE06 single point with a search for lower states in our DFT code, 3 runs (244 atoms): 31 to 34 s each on one H100.", "HISS single point with a search for lower states in our DFT code, 3 runs (244 atoms): 46 to 55 s each on one H100.", "TASK single point with a search for lower states in our DFT code, 3 runs (244 atoms): 11 to 13 s each on one H100."]}